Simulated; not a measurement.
{"formula": "ZrTiRh2", "space_group": "Cmcm", "property": "optical response and colour of a metal", "method": {"name": "r²SCAN", "program": "dft", "known_error": "In our tests on 21 metals, its reflectance near 633 nm missed the measured one by 4 percentage points in the median, but by 19 to 28 in copper, TiN and AuAl₂, and in an earlier test by 38 in VN."}, "notes": ["The spectrum is that of independent particles, without local fields or spin–orbit coupling. The free electrons' damping isn't calculated, but taken as 0.1 eV. The transitions between bands are smeared by 0.1 eV, and their lifetimes, which would smooth peaks and dips, are left out.", "A reflectance is a flat surface's at normal incidence, and the colour is that of its mirror reflection in daylight. They and ε are means over polarisations. The film is free-standing and has that mean ε, and the sunlight is AM1.5G. The sphere is far smaller than the wavelength, and a value for a range is a mean over photon energy. The dip is the lowest clear local minimum from 390 to 750 nm, and its place is only rough.", "The lowest plasmon is taken as the first energy at which ε₁ rises through zero with an ε₂ under 2, or under 5 if that zero is sharp. The strongest peak of energy loss can lie far higher. Over 8 eV ε₁ often grazes zero, so the plasmon can be many eV wide, and another zero could have counted. Its energy hasn't been tested against measurement."], "structure": {"cell": {"a": 3.201, "b": 19.056, "c": 4.324}, "sites": [["Zr", "4c", 0, 0.1918, 0.25], ["Ti", "4c", 0, 0.943, 0.25], ["Rh", "4c", 0, 0.3377, 0.25], ["Rh", "4c", 0, 0.5541, 0.25]], "relaxed_in": "r²SCAN", "starting_structure": "a guess, made by putting other elements into another crystal's structure, and relaxing or resizing it with learned potentials"}, "values": {"unscreened_plasma_energy_of_free_electrons_eV": 3.36, "least_unscreened_plasma_energy_over_polarisations_eV": 1.95, "polarisation_of_plasmon_and_onset": "along a", "lowest_plasmon_eV": 11.79, "interband_onset_eV": null, "reflectance_percent": {"450 nm": 50, "550 nm": 47, "633 nm": 53, "650 nm": 54}, "permittivity_at_633_nm": {"ε1": 3.9, "ε2": 23}, "dip_in_reflectance": {"wavelength_nm": 520, "reflectance_percent": 46}, "interband_ε2": {"0.5 eV": 49, "0.75 eV": 37, "1 eV": 35, "1.25 eV": 33, "1.5 eV": 28, "2 eV": 22, "3 eV": 22, "5 eV": 12}, "colour_CIELAB": {"L*": 75, "a*": 5, "b*": -1, "C*": 5}, "sunlight_absorbed_by_an_opaque_piece_percent": 45, "daylight_through_a_10_nm_film_percent": 23, "width_of_hyperbolic_range_eV": 0.0, "absorption_of_a_small_sphere_in_water_um2_per_um3": {"400 to 700 nm": 10, "700 to 1350 nm": 4.4}, "mean_interband_ε2_from_800_to_2500_nm": 35}, "ground_state": {"method": "r²SCAN", "program": "dft", "energy_above_hull_meV_per_atom": 0, "magnetic_order": "none"}, "notes_on_the_results": {"notes": ["The free electrons' plasma energy is 3.36 eV (4.4 along a, 1.9 along b and 3.3 along c). The plasmon is given for light polarised along a, where the crystal conducts best. That polarisation's ε₁ first rises through zero at 1.54 eV, but with an ε₂ of 21 that is too damped to count as a plasmon. The lowest zero that is sharp, or has little loss, is the plasmon at 11.79 eV.", "Up to 8 eV, the mean ε₂ of the transitions between bands has a local peak of 23 at 3.3 eV. For light polarised along a, the ε₂ of the transitions between bands is already over 1 at 0.3 eV, the lowest energy that is looked at, so no onset is given. A clear window, in which it stays under 1 just above the plasmon, is looked for only where the plasmon lies under 5 eV.", "At 633 nm, depending on the polarisation, it reflects 50% along a, 54% along b and 55% along c, a contrast of 5 points.", "The absorption of a small sphere of it in water has no strong, clear peak between 0.5 and 5 eV, but rises to 41 μm² per μm³ by 5 eV. The sphere's plasmon needs ε₁ near −3.5 and a small ε₂.", "From 0.3 eV, the lowest energy that is looked at, to 1.54 eV, ε₁ is negative for one polarisation and positive for another, and that is the widest of several such stretches. But to count as hyperbolic it has to be larger in size than ε₂ in both, and no such range is 0.05 eV wide. Within that stretch it comes nearest at 0.59 eV, where ε is −36 + 60i along a, 29 + 48i along b and −5.2 + 37i along c."]}, "run_times": {"this_property": ["r²SCAN single point with independent-particle optics (8 atoms, 450 k-points, 80 empty bands): 29 min on 4 vCPUs (AMD EPYC)."]}}